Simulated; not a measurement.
{"formula": "K2Cu2OsO6", "space_group": "R-3m", "property": "electric field gradients and quadrupole couplings", "method": {"name": "r²SCAN+U (U = 3 eV on Cu)", "program": "dft", "known_error": "These runs use the DFT code's usual PAW data, as the ground state did."}, "notes": ["The gradients are for atoms at rest. Vzz is the tensor's principal value of largest size. A coupling is the size of eQVzz/h, for the isotope's tabulated quadrupole moment Q (Stone, IAEA, INDC(NDS)-0833, 2021).", "Spin–orbit coupling is left out, which can move the gradients at and beside Os. In our tests it moved some heavy elements' by next to nothing, and Bi's in Bi₂Se₃ by over half.", "We haven't compared a gradient at Os with measurement, so the known error doesn't cover it.", "The remaining notes are on the crystal's structure and ground state.", "The ground state's two gaps alone don't show whether spin–orbit coupling has inverted the bands.", "r²SCAN+U puts Cu's and Ag's filled d levels too high, so such a compound's gap is typically 0.8 to 1.5 eV too narrow, and can close.", "With spin–orbit coupling a gap in r²SCAN+U is usually too narrow, unless the bands are inverted, so it needn't be nearer the real one than the gap without."], "structure": {"cell": {"a": 5.832, "c": 15.667}, "sites": [["K", "6c", 0, 0, 0.2204], ["Cu", "6c", 0, 0, 0.4133], ["Os", "3a", 0, 0, 0], ["O", "18h", 0.1486, 0.8514, 0.0705]], "relaxed_in": "r²SCAN+U (U = 3 eV on Cu)", "starting_structure": "a calculated one from the Alexandria database"}, "values": {"sites": {"K": {"Vzz_1e21_V_per_m2": 0.22, "asymmetry": 0.0, "isotope": "39K", "quadrupole_coupling_size_MHz": 0.322, "highest_NQR_line_MHz": 0.161}, "Cu": {"Vzz_1e21_V_per_m2": 10.9, "asymmetry": 0.0, "isotope": "63Cu", "quadrupole_coupling_size_MHz": 58.2, "highest_NQR_line_MHz": 29.1}, "Os": {"Vzz_1e21_V_per_m2": 0.59, "asymmetry": 0.0, "Vzz_axis": "along c", "isotope": "189Os", "quadrupole_coupling_size_MHz": 12.3, "highest_NQR_line_MHz": 6.15}, "O": {"Vzz_1e21_V_per_m2": 5.79, "asymmetry": 0.01, "isotope": "17O", "quadrupole_coupling_size_MHz": 3.58, "highest_NQR_line_MHz": 1.08}}}, "ground_state": {"method": "r²SCAN+U", "program": "dft", "energy_above_hull_meV_per_atom": 93, "magnetic_order": "none"}, "notes_on_the_results": {"notes": ["By Löwdin's projections in the DFT code, Os's d orbitals hold 5.47 electrons, and dxy + dx²−y² − (dxz + dyz)/2 − dz² is +0.04, with z along the axis of Vzz. These counts move charge from anions to cations, so they compare only between sites with like neighbours, and to about 0.03 electron. A positive imbalance makes Vzz more positive, but uneven p orbitals, which aren't counted, often outweigh it."]}, "run_times": {"this_property": ["r²SCAN+U single point with electric field gradients (11 atoms, 320 k-points): 12 s on 4 vCPUs (Intel Xeon).", "r²SCAN+U single point (11 atoms, 320 k-points): 17 s on 4 vCPUs (Intel Xeon).", "Together these used 1.9 vCPU-minutes."]}}